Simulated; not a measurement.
{"formula": "C10H10AgClN4O4S", "space_group": "P2_12_12", "property": "spin–orbit splittings at the band edges", "method": {"name": "r²SCAN with spin–orbit coupling", "program": "dft", "known_error": "In our tests on 11 semiconductors with no atom heavier than tellurium, r²SCAN's split-off energies were typically 5% under the measured ones (in Carrier and Wei, arXiv:cond-mat/0403409), while its gaps are usually too narrow, and its spin splittings have had only one test against measurement (Sakano et al., arXiv:1205.3005)."}, "notes": ["The bands, and so the gap, were made self-consistent with spin–orbit coupling, with no atom moved.", "Coordinates of k are in the reciprocal axes of the conventional cell.", "The remaining notes are on the crystal's structure and ground state.", "r²SCAN+rVV10 puts Cu's and Ag's filled d levels too high, so such a compound's gap is typically 0.6 to 1.1 eV too narrow, and can close."], "caution": "The crystal's structure or ground state is in some doubt; see the notes after the results.", "values": {"r²SCAN_gap_without_the_coupling_eV": 2.94, "r²SCAN_gap_with_the_coupling_eV": 2.89, "valence_top_at": "near k = (0, 0, 0.17)", "conduction_bottom_at": "near k = (0.42, 0.25, 0.5)", "valence_spin_splitting_meV": 12, "valence_spin_splitting_coefficient_α_eV_Å": 0.09, "conduction_spin_splitting_meV": 2}, "structure": {"cell": {"a": 7.539, "b": 8.615, "c": 10.06}, "sites": [["Ag", "2a", 0, 0, -0.0116], ["C", "4c", 0.0379, 0.22, 0.2552], ["C", "4c", 0.1236, 0.3311, 0.3304], ["C", "4c", 0.1738, 0.0646, 0.6648], ["C", "4c", 0.1701, 0.3127, 0.0684], ["C", "4c", 0.2335, 0.4357, 0.2645], ["O", "4c", -0.0372, 0.3665, 0.8038], ["O", "4c", 0.153, 0.4675, 0.6372], ["N", "4c", 0.0603, 0.2107, 0.1231], ["N", "4c", 0.2431, 0.9248, 0.8675], ["H", "4c", 0.0533, 0.8624, 0.2999], ["H", "4c", 0.105, 0.3388, 0.4371], ["H", "4c", 0.1213, 0.1499, 0.7348], ["H", "4c", 0.19, 0.3054, 0.962], ["H", "4c", 0.2345, 0.6231, 0.4028], ["S", "2a", 0, 0, 0.553], ["Cl", "2b", 0, 0.5, 0.7206]], "relaxed_in": "r²SCAN+rVV10", "starting_structure": "a measured one from the Crystallography Open Database"}, "ground_state": {"method": "r²SCAN+rVV10", "program": "dft", "energy_above_hull_meV_per_atom": 517, "magnetic_order": "none"}, "notes_on_the_results": {"notes": ["Without the coupling, neither edge is a threefold level that lies clear of the other bands, so no split-off energy is given.", "Spins at the valence edge: the band's two branches lie 12 meV apart. The edge lies 0.104 Å⁻¹ from Γ, where time reversal makes them meet, and 4.5 meV higher than the band there. Near Γ they part by 2αk, with a linear coefficient α of 0.09 eV Å in every direction. The spins keep mostly to one axis, along [0 0 1]. Their component along it makes up 95% of their squared length, with each direction of k weighted by its splitting squared. But the spin–orbit field that splits the branches keeps less to one axis than the spins do, since they follow it more fully along some axes than along others. The field's share, which is the largest α² over the sum of α² along α's three principal axes, is 37%, and counts as the overall share. Rashba's pattern makes up 0% of the spins' squared length, with the same weights.", "Spins at the conduction edge: the band's two branches lie 2.2 meV apart. The edge lies 0.195 Å⁻¹ from the zone-boundary point k = (0.5, 0, 0.5), where time reversal makes them meet, and 28 meV lower than the band there. That is more than the splitting, so the edge has been moved by something else, and no linear coefficient describes it.", "The remaining notes are on the crystal's structure and ground state.", "The crystal's relaxation moved far from the starting structure.", "Its volume ends 5% smaller than in the measured structure from which it began. The calculation leaves out thermal and zero-point expansion."]}, "run_times": {"this_property": ["r²SCAN single point, 2 runs (62 atoms): 12 s (3×3×3 k-mesh) and 46 s (72 k-points) on 16 vCPUs (AMD EPYC).", "r²SCAN single point with band energies, 2 runs (62 atoms, 3×3×3 k-mesh): 36 s (bands at 29 k-points) and 40 s (bands at 44 k-points) on 16 vCPUs (AMD EPYC).", "r²SCAN+SOC single point with band energies (62 atoms, 3×3×3 k-mesh, with a search for the band edges over many further k-points): 3.1 min on 16 vCPUs (AMD EPYC).", "Together these used 85 vCPU-minutes."]}}